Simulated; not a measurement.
{"formula": "NpPuS3", "space_group": "Pnma", "property": "orbital make-up of the electronic states", "method": {"name": "r²SCAN, with Löwdin's projections of the states", "program": "our DFT code", "known_error": "In our tests on 61 crystals, our DFT code and VASP agreed within 0.05 eV on a centre and 1 point on a share nine times in ten, but another choice of orbitals often changes a share by 10 to 60% of itself, and typically moves a centre by 0.1 eV, or by 0.3 for an early metal's d and 0.7 for a metal's p."}, "notes": ["Our DFT code projects the states on free atoms' orbitals, made orthogonal by Löwdin's method, and our own script averages over energy, so counts and shares are approximate.", "A shell's centre is the mean energy of the middle 80% of its filled states, over all its element's atoms, and its marks are the means around their 10% and 90% points. Its count includes its share of the bonds, so a formally empty shell has one too.", "Energies are from the Fermi level, and states are counted down to −12 eV, or −17 for Np 6d, Pu 6d and S 3p. A shell may have gaps between its marks, so its centre is a mean and needn't be a level. Weight in a distant band can pull a mark far out, and the centre too.", "In reality the 5f states of Np and Pu are much changed by spin–orbit coupling and by correlation, which are left out, so their figures are only a rough guide.", "Densities of states are of both spins, and are converged to about 5%, except beside narrow peaks and in dips. Those at the Fermi level are averaged over about 0.1 eV, so beside a steep edge they take in its tail.", "The rest of the states lies in shells that aren't named, such as most elements' outer s, or in no orbital, as between the atoms. Most metals' empty p shells aren't projected on, so their neighbours' counts and shares take in part of that weight.", "The d shells of Np and Pu are wide enough to take in part of the neighbours' states, so their weight in the filled states and at the Fermi level can be too high.", "The remaining notes are on the crystal's structure and ground state.", "A partly filled 5f shell has several states in r²SCAN, and a calculation can end in one that is up to 0.1 eV per atom above the lowest, with another gap and another ranking of the magnetic orders.", "The ground state's moments on neptunium and plutonium are the spins alone, without the orbital moments that spin–orbit coupling brings. The real moments on neptunium and plutonium, and their order, may be quite different, or they may vanish.", "r²SCAN puts the filled 5f levels of neptunium and plutonium too high and the empty ones too low, which can close a gap, and then makes its magnetic order unreliable.", "r²SCAN can give a metal moments that are too large, or that the real one lacks, and can choose the wrong order."], "caution": "Some of these results are doubtful; see the notes after them.", "structure": {"cell": {"a": 7.527, "b": 3.989, "c": 15.337}, "sites": [["Np", "4c", 0.2413, 0.25, 0.0405], ["Pu", "4c", 0.3758, 0.25, 0.7859], ["S", "4c", 0.1244, 0.25, 0.4283], ["S", "4c", 0.3446, 0.25, 0.2198], ["S", "4c", 0.4861, 0.25, 0.6057]], "relaxed_in": "r²SCAN", "starting_structure": "a calculated one from the Alexandria database"}, "values": {"filled_shells": {"Np 6d": {"electrons_per_atom": 2.0, "centre_eV": null, "lower_mark_eV": null, "upper_mark_eV": -2.0}, "Np 5f": {"electrons_per_atom": 4.1, "centre_eV": -0.74, "lower_mark_eV": -2.3, "upper_mark_eV": -0.3}, "Pu 6d": {"electrons_per_atom": 2.0, "centre_eV": null, "lower_mark_eV": null, "upper_mark_eV": -2.0}, "Pu 5f": {"electrons_per_atom": 5.3, "centre_eV": -1.12, "lower_mark_eV": -2.4, "upper_mark_eV": -0.4}, "S 3p": {"electrons_per_atom": 4.5, "centre_eV": -3.45, "lower_mark_eV": -5.0, "upper_mark_eV": -2.1}}, "states_at_the_fermi_level_per_eV_per_atom": 0.06, "mean_states_per_eV_per_atom_in_ranges_from_the_fermi_level": {"−1.5 to 0 eV": 1.18, "−0.3 to 0 eV": 0.45, "0 to 0.3 eV": 0.2, "0 to 1.5 eV": 0.61}, "shares_at_the_fermi_level_percent": {"Np 5f": 51, "Pu 5f": 26, "S 3p": 17, "Np 6d": 3, "Pu 6d": 3, "the rest": 2}, "states_at_the_fermi_level_per_eV_per_atom_of_its_element": {"Np 6d": 0.008, "Np 5f": 0.15, "Pu 6d": 0.008, "Pu 5f": 0.076, "S 3p": 0.017}}, "ground_state": {"method": "r²SCAN", "program": "our DFT code", "energy_above_hull_meV_per_atom": 0, "magnetic_order": "ferromagnetic"}, "notes_on_the_results": {"notes": ["Part of Np 6d lies far down, among the s bands, which pull its lower mark down to −12.9 eV, and can pull its centre too, which comes out at −4.85 eV, so neither is given as a value.", "Part of Pu 6d lies far down, among the s bands, which pull its lower mark down to −13.1 eV, and can pull its centre too, which comes out at −5.45 eV, so neither is given as a value.", "Averaged over about 0.1 eV, the curve that gives the ranges' means has 0.123 at its own Fermi level, so the figures at the Fermi level depend much on how the states are smeared and sampled.", "Within 1.5 eV of the Fermi level the density of states, per eV and atom and averaged over about 0.1 eV, is highest (2.18) at −0.60 eV. It stays above half of that from −0.93 to −0.38 eV. Within 1.5 eV of the Fermi level it is lowest (0.059) at +0.80 eV.", "The remaining notes are on the crystal's structure and ground state.", "The ground state's bands, in r²SCAN, touch or overlap only slightly, and that functional can close a real gap.", "Spin–orbit coupling takes the ground state's density of states at the Fermi level from 0.06 to 0.09 per eV per atom."]}, "run_times": {"this_property": ["Our DFT code, r²SCAN single point with density of states (20 atoms, 135 k-points, 765-point k-mesh for the density of states, spin-polarised): 7.1 min on 16 vCPUs (AMD EPYC)."]}}